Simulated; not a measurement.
{"formula": "LaCuGe", "space_group": "P6_3/mmc", "property": "orbital make-up of the electronic states", "method": {"name": "r²SCAN, with Löwdin's projections of the states", "program": "our DFT code", "known_error": "In our tests on 61 crystals, our DFT code and VASP agreed within 0.05 eV on a centre and 1 point on a share nine times in ten, but another choice of orbitals often changes a share by 10 to 60% of itself, and typically moves a centre by 0.1 eV, or by 0.3 for an early metal's d and 0.7 for a metal's p."}, "notes": ["Our DFT code projects the states on free atoms' orbitals, made orthogonal by Löwdin's method, and our own script averages over energy, so counts and shares are approximate.", "A shell's centre is the mean energy of the middle 80% of its filled states, over all its element's atoms, and its marks are the means around their 10% and 90% points. Its count includes its share of the bonds, so a formally empty shell has one too.", "Energies are from the Fermi level, and states are counted down to −12 eV, or −17 for La 5d, Ge 4s and Ge 4p. A shell may have gaps between its marks, so its centre is a mean and needn't be a level. Weight in a distant band can pull a mark far out, and the centre too.", "Densities of states are of both spins, and are converged to about 5%, except beside narrow peaks and in dips. Those at the Fermi level are averaged over about 0.1 eV, so beside a steep edge they take in its tail.", "The rest of the states lies in shells that aren't named, such as most elements' outer s, or in no orbital, as between the atoms. Most metals' empty p shells aren't projected on, so their neighbours' counts and shares take in part of that weight.", "The d shell of La is wide enough to take in part of the neighbours' states, so its weight in the filled states and at the Fermi level can be too high.", "The f shell of La is empty in the free atom, so its count is mixed in from other states, and its weight in the filled states and at the Fermi level depends much on the projection."], "caution": "The crystal's structure or ground state is in some doubt; see the notes after the results.", "structure": {"cell": {"a": 4.309, "c": 8.222}, "sites": [["La", "2a", 0, 0, 0], ["Cu", "2c", "1/3", "2/3", 0.25], ["Ge", "2d", "1/3", "2/3", 0.75]], "relaxed_in": "r²SCAN", "starting_structure": "a calculated one from the Alexandria database"}, "values": {"filled_shells": {"La 5d": {"electrons_per_atom": 2.0, "centre_eV": -2.57, "lower_mark_eV": -7.3, "upper_mark_eV": -0.7}, "La 4f": {"electrons_per_atom": 0.2, "centre_eV": -1.74, "lower_mark_eV": -4.6, "upper_mark_eV": -0.6}, "Cu 3d": {"electrons_per_atom": 9.7, "centre_eV": -3.33, "lower_mark_eV": -3.9, "upper_mark_eV": -2.5}, "Ge 4s": {"electrons_per_atom": 1.4, "centre_eV": -8.56, "lower_mark_eV": -9.1, "upper_mark_eV": -5.4}, "Ge 4p": {"electrons_per_atom": 3.3, "centre_eV": -2.2, "lower_mark_eV": -4.4, "upper_mark_eV": -0.8}}, "states_at_the_fermi_level_per_eV_per_atom": 0.19, "mean_states_per_eV_per_atom_in_ranges_from_the_fermi_level": {"−1.5 to 0 eV": 0.6, "−0.3 to 0 eV": 0.094, "0 to 0.3 eV": 0.82, "0 to 1.5 eV": 0.48}, "shares_at_the_fermi_level_percent": {"La 5d": 63, "Ge 4p": 16, "Cu 3d": 7, "La 4f": 3, "the rest": 10}, "states_at_the_fermi_level_per_eV_per_atom_of_its_element": {"La 5d": 0.36, "La 4f": 0.019, "Cu 3d": 0.04, "Ge 4s": 0.002, "Ge 4p": 0.088}}, "ground_state": {"method": "r²SCAN", "program": "our DFT code", "energy_above_hull_meV_per_atom": 0, "magnetic_order": "none"}, "notes_on_the_results": {"notes": ["Within 1.5 eV of the Fermi level the density of states, per eV and atom and averaged over about 0.1 eV, is highest (1.44) at −0.90 eV. It stays above half of that from −1.18 to −0.68 eV. Within 1.5 eV of the Fermi level it is lowest (0.083) at −0.20 eV.", "The remaining notes are on the crystal's structure and ground state.", "Learned potentials relaxed some other structures of this formula and put them higher, and DFT didn't calculate them, so one may still be lower."]}, "run_times": {"this_property": ["Our DFT code, r²SCAN single point with density of states (6 atoms, 500 k-points, 2,592-point k-mesh for the density of states): 27 s on 4 vCPUs (AMD EPYC)."]}}